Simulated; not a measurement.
{"conductor": "Ru (hcp)", "boundary": "Σ7 (21-30)[0001] symmetric tilt boundary", "disorientation_deg": 21.8, "guest": "C", "series": ["The resistance that guests add to the Σ7 (21-30)[0001] symmetric tilt boundary of Ru (hcp)", "The resistance that C adds to conductors' grain boundaries"], "method": "Landauer transmission at zero bias between two semi-infinite perfect crystals, from plane-wave PAW DFT in our DFT code, in r²SCAN, PBEsol and LAK (the meta-GGA of Lebeda, Aschebrock and Kümmel), all on one structure. The junction's potential comes from a slab of 110 atoms, with about 15 Å or more of each crystal, k-points that span 38 Å or more, a Gaussian smearing of 0.1 eV and no search for lower electronic states. Each crystal's potential comes from a bulk run of its own. The plane waves fade out smoothly around 450 eV in r²SCAN, 390 eV in PBEsol and 570 eV in LAK. The conductance per area, G, is averaged over the electrons' energies at 300 K, with the atoms at rest, and is summed over 819 inequivalent k-points in r²SCAN, which the program refined. With G₁ and G₂ the perfect crystals' ballistic conductances, the specific resistance is 1/G − (1/G₁ + 1/G₂)/2, a formula that takes the arriving electrons' directions to be randomised. 1 fΩ m² is 10⁻¹⁵ Ω m². Those sizes and methods are of the cell with 3.28 guests per nm². The clean boundary has the same cutoffs, in its own repeat.", "structure_found_by": "The clean boundary is flat, ordered and at 0 K. 1,330 trials on interatomic potentials, ranked by the learned potential PET-MAD, proposed its forms. r²SCAN relaxed the best in a periodic bicrystal, whose boundaries are about 12 Å apart, and this is the lowest that ended soundly, or the simplest that ties with it. It was then set between two perfect crystals at r²SCAN's lattice, which were held at the offset of that bicrystal's grains, and r²SCAN relaxed the 18 Å between them again, in a slab with about 7 Å or more of each. At 1.64 guests per nm², a learned potential proposed the guest's sites, r²SCAN relaxed 19 of them, and the lowest sound one was taken. Each denser cell starts from that site in a smaller repeat, with no new search, so it needn't be the lowest form at its coverage, and whether it would form wasn't calculated. Every cell was relaxed as a bicrystal with guests at one of its two boundaries, whose grains could part and slide, and then between perfect crystals as the clean one was. The guests are an ordered array, and not a random one. The dilute guest had no moment over 0.1 μB, so no cell has spin.", "tests": "On 15 ordered grain boundaries in 11 conductors, 25 Å of each crystal in the slab changed the resistance by at most 0.5%. Relaxing a region about 10 Å thicker around each of those boundaries changed its resistance by at most 2%. As a second code, SIESTA with TBtrans repeated 200 of our smaller ordered boundaries in PBEsol, on the same structures and by the same formula. Of those, 95 had a guest, and 183 were drawn at random. It gave no result on 2 more. Our DFT code's whole resistance differed from SIESTA's by a median 1.3%, and by at most 20%. In seven null tests, in which the guest was the host's own atom in a shaken supercell, the resistance came within 1.5% of the clean boundary's, and our margin for a real change is twice that. Without the refined run, what the guests add in the main method moved by a median 0.2% of the clean boundary's resistance, and by at most 3%, in 51 cells of 19 cases. A null test at copper's coherent twin was then 3.6% off, so without that run the margin is 7% at a boundary that reflects under a tenth.", "lab_check": "We found no usable measurement of what a known amount of an impurity adds to a boundary's resistance. On elemental metals' clean boundaries this method missed its lab check, as in earlier studies, since real polycrystals resisted up to several times as much.", "the_dilute_site": {"about": "In r²SCAN, PBEsol and RPBE, on r²SCAN's structures, scaled to each method's lattice, at a fixed length and at 0 K. A negative energy favours the boundary over the guest's lowest site in the bulk. In 20 tests, twice the area moved such an energy by about 0.04 eV on average (3 to 6% of the mean size), and by 0.2 eV at most. The lab check above isn't of these energies.", "sort": "an added atom", "distance_from_the_boundary's_plane_A": 0.62, "segregation_energy_eV": {"r²SCAN": -1.3, "PBEsol": -1.3, "RPBE": -1.13}}, "by_coverage": [{"guests_per_nm2": 1.64, "guests'_spacing_along_their_rows_and_between_those_A": [8.3, 7.3], "doubts": ["Some of these results are doubtful; see the notes after them."], "results": {"r²SCAN": {"specific_resistance_fOhm_m2": 0.644, "conductance_per_fOhm_m2": 0.7545, "perfect_crystal's_ballistic_conductance_per_fOhm_m2": 1.47, "percent_of_channels_reflected": 48.6, "program's_estimate_of_the_k_sum's_error_in_the_conductance_percent": 0.8}, "PBEsol": {"specific_resistance_fOhm_m2": 0.647, "conductance_per_fOhm_m2": 0.7504, "perfect_crystal's_ballistic_conductance_per_fOhm_m2": 1.46, "percent_of_channels_reflected": 48.6, "program's_estimate_of_the_k_sum's_error_in_the_conductance_percent": 0.8}, "LAK": {"specific_resistance_fOhm_m2": 0.647, "conductance_per_fOhm_m2": 0.7536, "perfect_crystal's_ballistic_conductance_per_fOhm_m2": 1.47, "percent_of_channels_reflected": 48.8, "program's_estimate_of_the_k_sum's_error_in_the_conductance_percent": 0.8}}, "clean_boundary's_specific_resistance_fOhm_m2": {"r²SCAN": 0.576, "PBEsol": 0.579, "LAK": 0.579}, "added_resistance_fOhm_m2": {"r²SCAN": 0.068, "PBEsol": 0.068, "LAK": 0.068}, "added_as_percent_of_the_clean": {"r²SCAN": 12, "PBEsol": 12, "LAK": 12}, "agreement": "All 3 methods with a value have it raise the resistance, by 12%.", "in_r²SCAN": {"guest's_neighbours_within_1.25_times_its_shortest_bonds_A": {"Ru": [1.99, 2.0, 2.0, 2.11, 2.14]}, "widening_over_the_clean_boundary_A": 0.07, "grains'_slide_from_the_start_A": 0.05, "largest_change_in_a_distance_under_3.5_A_from_the_start_A": 0.03, "guest's_Bader_charge_e": -0.79}, "notes_on_the_results": {"doubts": ["In r²SCAN and PBEsol and LAK this cell or the clean one lacks the second, refined self-consistent run, so their difference is less sure."]}}, {"guests_per_nm2": 3.28, "guests'_spacing_along_their_rows_and_between_those_A": [4.3, 7.2], "doubts": ["Some of these results are doubtful; see the notes after them."], "results": {"r²SCAN": {"specific_resistance_fOhm_m2": 0.682, "conductance_per_fOhm_m2": 0.7328, "perfect_crystal's_ballistic_conductance_per_fOhm_m2": 1.46, "percent_of_channels_reflected": 50.0, "program's_estimate_of_the_k_sum's_error_in_the_conductance_percent": 0.8}, "PBEsol": {"specific_resistance_fOhm_m2": 0.687, "conductance_per_fOhm_m2": 0.7279, "perfect_crystal's_ballistic_conductance_per_fOhm_m2": 1.46, "percent_of_channels_reflected": 50.0, "program's_estimate_of_the_k_sum's_error_in_the_conductance_percent": 0.8}, "LAK": {"specific_resistance_fOhm_m2": 0.686, "conductance_per_fOhm_m2": 0.731, "perfect_crystal's_ballistic_conductance_per_fOhm_m2": 1.47, "percent_of_channels_reflected": 50.1, "program's_estimate_of_the_k_sum's_error_in_the_conductance_percent": 0.7}}, "clean_boundary's_specific_resistance_fOhm_m2": {"r²SCAN": 0.576, "PBEsol": 0.579, "LAK": 0.579}, "added_resistance_fOhm_m2": {"r²SCAN": 0.106, "PBEsol": 0.108, "LAK": 0.107}, "added_as_percent_of_the_clean": {"r²SCAN": 18, "PBEsol": 19, "LAK": 19}, "agreement": "All 3 methods with a value have it raise the resistance, by 18% to 19%.", "in_r²SCAN": {"guest's_neighbours_within_1.25_times_its_shortest_bonds_A": {"Ru": [1.96, 1.96, 2.07, 2.17, 2.18, 2.21]}, "widening_over_the_clean_boundary_A": 0.15, "grains'_slide_from_the_start_A": 0.11, "largest_change_in_a_distance_under_3.5_A_from_the_start_A": 0.15, "guest's_Bader_charge_e": -0.87}, "notes_on_the_results": {"doubts": ["In r²SCAN and PBEsol and LAK this cell or the clean one lacks the second, refined self-consistent run, so their difference is less sure."]}}], "the_boundary": {"about": "In r²SCAN, for the clean boundary in the periodic bicrystal. A bond joins atoms within 3.24 Å. An atom is disturbed if its neighbours lie, as a root mean square, over a tenth of the shortest bond from their places in either grain.", "lattice_constants_A": [2.704, 2.704, 4.262], "energy_J_m2": 1.841, "excess_volume_A3_per_A2": 0.29, "repeat's_area_A2": 30.5, "the_boundary's_plane_is": "no mirror or glide plane", "disturbed_atoms_per_nm2": 32.8, "net_bonds_missing_per_nm2": 9.8, "shortest_distances_A": {"bicrystal": {"Ru–Ru": 2.38}, "bulk": {"Ru–Ru": 2.64}}}, "structure_at_3.28_guests_per_nm2": {"guest's_place_among_the_atoms_between_counted_from_0": 20, "repeat_in_the_plane_A": [[4.2623, 0.0, 0.0], [0.0, 7.1544, 0.0]], "lower_crystal": {"fills_the_heights_below_A": 3.183, "vectors_A": [[4.2623, 0.0, 0.0], [0.0, 7.1544, 0.0], [0.0, -2.5551, 0.8851]], "atoms_A": [["Ru", 1.063, 1.729, 5.691], ["Ru", 3.194, 3.263, 5.986]]}, "atoms_between_A": [["Ru", 3.194, 3.769, 3.329], ["Ru", 1.063, 6.837, 3.915], ["Ru", 3.194, 1.218, 4.213], ["Ru", 1.063, 4.278, 4.801], ["Ru", 3.194, 5.818, 5.089], ["Ru", 1.064, 1.722, 5.699], ["Ru", 3.194, 3.258, 5.99], ["Ru", 1.063, 6.332, 6.554], ["Ru", 3.194, 0.702, 6.892], ["Ru", 1.062, 3.78, 7.464], ["Ru", 3.193, 5.314, 7.722], ["Ru", 1.065, 1.225, 8.329], ["Ru", 3.194, 2.748, 8.678], ["Ru", 1.063, 5.836, 9.163], ["Ru", 3.196, 0.203, 9.531], ["Ru", 1.063, 3.24, 10.137], ["Ru", 3.191, 4.775, 10.308], ["Ru", 1.074, 0.74, 11.106], ["Ru", 3.188, 2.264, 11.373], ["Ru", 1.067, 5.353, 11.692], ["C", 0.9, 7.147, 12.914], ["Ru", 3.101, 6.94, 12.909], ["Ru", 3.193, 4.344, 12.914], ["Ru", 1.06, 2.808, 12.911], ["Ru", 1.067, 5.358, 14.133], ["Ru", 3.189, 2.264, 14.45], ["Ru", 1.075, 0.741, 14.719], ["Ru", 3.191, 4.774, 15.515], ["Ru", 1.063, 3.239, 15.694], ["Ru", 3.196, 0.201, 16.296], ["Ru", 1.063, 5.838, 16.663], ["Ru", 3.194, 2.749, 17.152], ["Ru", 1.065, 1.225, 17.497], ["Ru", 3.194, 5.315, 18.102], ["Ru", 1.062, 3.782, 18.357], ["Ru", 3.194, 0.699, 18.935], ["Ru", 1.063, 6.329, 19.273], ["Ru", 3.195, 3.256, 19.831], ["Ru", 1.064, 1.718, 20.127], ["Ru", 3.194, 5.816, 20.739], ["Ru", 1.063, 4.275, 21.022], ["Ru", 3.194, 1.218, 21.617]], "upper_crystal": {"fills_the_heights_above_A": 21.758, "vectors_A": [[-4.2623, 0.0, 0.0], [0.0, -7.1544, 0.0], [0.0, 2.5551, 0.8851]], "atoms_A": [["Ru", 3.194, 5.306, 18.07], ["Ru", 1.063, 3.773, 18.365]]}}, "run_times": ["r²SCAN relaxation between two leads, in our DFT code, 3 runs (73 to 147 atoms): 12 to 26 s each on one H200.", "r²SCAN relaxation of a bicrystal and its third vector, in our DFT code, 2 runs (108 to 109 atoms): 14 s each on one H200.", "r²SCAN transmission in our DFT code, 3 runs (109 to 219 atoms): 1,164 to 8,691 s each on 32 vCPUs (AMD EPYC 9755, Intel Xeon).", "PBEsol transmission in our DFT code, 3 runs (109 to 219 atoms): 739 to 6,289 s each on 32 vCPUs (AMD EPYC, Intel Xeon).", "LAK transmission in our DFT code, 3 runs (109 to 219 atoms): 3,828 to 4,846 s each on 32 vCPUs (AMD EPYC, Intel Xeon).", "r²SCAN relaxation of a bicrystal and its third vector, in our DFT code, 2 runs (54 to 55 atoms): 72 to 174 s each on 16 vCPUs (AMD EPYC)."]}